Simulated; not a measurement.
{"formula": "Pd8In2P", "space_group": "Immm", "property": "plasma frequency and Fermi velocity", "method": {"name": "r²SCAN", "program": "The DFT code and BoltzTraP2 26.3.1", "known_error": "In our tests on 28 metals, its plasma frequencies missed the measured ones by 13% in the median and were mostly too high, most of all in the magnets Fe and FeSn, at 1.7 and 2.6 times the measured."}, "notes": ["BoltzTraP2 interpolated the bands from 1331 irreducible k-points. The sums over the Fermi surface are at 300 K, without spin–orbit coupling. The plasma frequency is Drude's, unscreened. All electrons are taken to have one mean free path λ, which isn't calculated. Correlations that make electrons heavier are left out."], "values": {"plasma_frequency_eV": 4.37, "rms_fermi_velocity_1e5_m_per_s": 5.62, "resistivity_times_mean_free_path_1e-16_ohm_m2": 15.2, "lowest_plasma_frequency_eV": 3.9, "highest_plasma_frequency_eV": 5.02, "resistivity_times_mean_free_path_along_best_axis_1e-16_ohm_m2": 11.2, "resistivity_times_mean_free_path_along_worst_axis_1e-16_ohm_m2": 19.7}, "structure": {"cell": {"a": 4.519, "b": 5.68, "c": 13.602}, "sites": [["Pd", "4g", 0, 0.2435, 0], ["Pd", "4i", 0, 0, 0.1899], ["Pd", "8l", 0, 0.2447, 0.3711], ["In", "4j", 0.5, 0, 0.3152], ["P", "2b", 0, 0.5, 0.5]], "relaxed_in": "r²SCAN", "starting_structure": "a calculated one from the Alexandria database"}, "ground_state": {"method": "r²SCAN", "program": "dft", "energy_above_hull_meV_per_atom": 68, "magnetic_order": "none"}, "notes_on_the_results": {"notes": ["The plasma frequency is 5.02 eV along a, 4.12 along c and 3.90 along b, with a root mean square of 4.37. On their own k-mesh, these sums have 0.37 states per eV and atom at the Fermi level.", "The resistivity times λ is 11.2 × 10⁻¹⁶ Ω m² along a, 17.6 along c and 19.7 along b, with a harmonic mean of 15.2."]}, "run_times": {"this_property": ["r²SCAN single point with band energies, 8 runs (11 atoms, 240 k-points): from 10 s (bands at 192 k-points) to 30 s (bands at 666 k-points) on 16 vCPUs, summing to 2.6 min.", "BoltzTraP2, band interpolation and Boltzmann transport, 4 runs (11 atoms): from 6 s (5 bands, 79 irreducible k-points) to 14 s (6 bands, 1,331 irreducible k-points) on 4 vCPUs (Intel Xeon), summing to 39 s.", "Together these used 44 vCPU-minutes."]}}